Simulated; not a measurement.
{"series": "Core levels after adsorption of HF on monoclinic ZrO₂(-111)", "what_changes": "how the surface is ended", "about": "These values are gathered from the members' own records, and the series may have further members that aren't given here. A pair of members is compared in the methods that have both. The methods disagree on it if two put it in opposite orders, each by more than any stated margin, and it's otherwise too close to tell if one is within that margin. Signs are counted likewise. A percentage is null where the mean size is within the margin. Agreement between methods doesn't show that they're right.", "quantities": [{"quantity": "F 1s binding energy from the clean face's vacuum level, in eV", "methods_and_checks": ["Plane-wave PAW DFT in VASP 6.6.1, as the difference of total energies with and without a core hole, corrected on a surface for the hole's periodic images. Each functional takes the same structure, which r²SCAN+rVV10 in our DFT code relaxed, mostly from a learned potential's proposal. Each element's binding energies are tied to one measured line, so the functionals' agreement on their size shows little, and it's their changes between members that test them. The runs have a frozen core, and on our test molecules r²SCAN's 2p shifts of Al, Si, P and S were on average 6 to 7% larger than all-electron PySCF's, by up to 0.6 eV, and some metals' were off by as large a share or more. A small shift whose initial- and final-state parts nearly cancel can be off by a larger one. A member with unlike atoms of an element gives the sort that its note names. Unless the quantity names an element, that atom can be of another element from one member to the next, as the one that binds comes first. Outside metals each face has its own zero, its vacuum level, so a change of binding energy between faces includes that of their potentials, and spectra wouldn't show it as it stands. Members can differ in their site and coverage, and their own records have the known errors."], "members": [{"member": "bare monoclinic ZrO₂(-111)", "note": "1s of F in HF, bonded to H, and to Zr of the surface; its sort is unchecked against measurements", "r²SCAN": 691.0, "HSE06": 690.97, "PBEsol": 690.95}, {"member": "hydroxylated monoclinic ZrO₂(-111), with 4.5 bridging OH per nm²", "note": "1s of F in HF, bonded to H, and to Zr of the surface; its sort is unchecked against measurements", "r²SCAN": 690.26, "HSE06": 690.19, "PBEsol": 690.21}], "agreement": {"margin": 0.1, "all methods": {"on_each_member's_sign": {"agree": 2, "disagree": 0}, "on_each_pair's_order": {"agree": 1, "disagree": 0}}, "HSE06 against r²SCAN": {"on_each_member's_sign": {"agree": 2, "disagree": 0}, "on_each_pair's_order": {"agree": 1, "disagree": 0}, "mean_difference": -0.05, "mean_absolute_difference_as_percent_of_the_mean_size": 0.0, "mean_absolute_difference_in_changes_between_members_as_percent_of_their_mean_size": 5.4}, "PBEsol against r²SCAN": {"on_each_member's_sign": {"agree": 2, "disagree": 0}, "on_each_pair's_order": {"agree": 1, "disagree": 0}, "mean_difference": -0.05, "mean_absolute_difference_as_percent_of_the_mean_size": 0.0, "mean_absolute_difference_in_changes_between_members_as_percent_of_their_mean_size": 0.0}}}, {"quantity": "shift from free HF's F bonded to H, in eV", "methods_and_checks": ["Plane-wave PAW DFT in VASP 6.6.1, as the difference of total energies with and without a core hole, corrected on a surface for the hole's periodic images. Each functional takes the same structure, which r²SCAN+rVV10 in our DFT code relaxed, mostly from a learned potential's proposal. Each element's binding energies are tied to one measured line, so the functionals' agreement on their size shows little, and it's their changes between members that test them. The runs have a frozen core, and on our test molecules r²SCAN's 2p shifts of Al, Si, P and S were on average 6 to 7% larger than all-electron PySCF's, by up to 0.6 eV, and some metals' were off by as large a share or more. A small shift whose initial- and final-state parts nearly cancel can be off by a larger one. A member with unlike atoms of an element gives the sort that its note names. Unless the quantity names an element, that atom can be of another element from one member to the next, as the one that binds comes first. Outside metals each face has its own zero, its vacuum level, so a change of binding energy between faces includes that of their potentials, and spectra wouldn't show it as it stands. Members can differ in their site and coverage, and their own records have the known errors."], "members": [{"member": "bare monoclinic ZrO₂(-111)", "note": "1s of F in HF, bonded to H, and to Zr of the surface; counted from free HF's F bonded to H; its sort is unchecked against measurements", "r²SCAN": -3.31, "HSE06": -3.34, "PBEsol": -3.36}, {"member": "hydroxylated monoclinic ZrO₂(-111), with 4.5 bridging OH per nm²", "note": "1s of F in HF, bonded to H, and to Zr of the surface; counted from free HF's F bonded to H; its sort is unchecked against measurements", "r²SCAN": -4.05, "HSE06": -4.12, "PBEsol": -4.1}], "agreement": {"margin": 0.1, "all methods": {"on_each_member's_sign": {"agree": 2, "disagree": 0}, "on_each_pair's_order": {"agree": 1, "disagree": 0}}, "HSE06 against r²SCAN": {"on_each_member's_sign": {"agree": 2, "disagree": 0}, "on_each_pair's_order": {"agree": 1, "disagree": 0}, "mean_difference": -0.05, "mean_absolute_difference_as_percent_of_the_mean_size": 1.4, "mean_absolute_difference_in_changes_between_members_as_percent_of_their_mean_size": 5.4}, "PBEsol against r²SCAN": {"on_each_member's_sign": {"agree": 2, "disagree": 0}, "on_each_pair's_order": {"agree": 1, "disagree": 0}, "mean_difference": -0.05, "mean_absolute_difference_as_percent_of_the_mean_size": 1.4, "mean_absolute_difference_in_changes_between_members_as_percent_of_their_mean_size": 0.0}}}, {"quantity": "shift from the substrate's own line, of a surface atom that the species has changed, in eV", "methods_and_checks": ["Plane-wave PAW DFT in VASP 6.6.1, as the difference of total energies with and without a core hole, corrected on a surface for the hole's periodic images. Each functional takes the same structure, which r²SCAN+rVV10 in our DFT code relaxed, mostly from a learned potential's proposal. Each element's binding energies are tied to one measured line, so the functionals' agreement on their size shows little, and it's their changes between members that test them. The runs have a frozen core, and on our test molecules r²SCAN's 2p shifts of Al, Si, P and S were on average 6 to 7% larger than all-electron PySCF's, by up to 0.6 eV, and some metals' were off by as large a share or more. A small shift whose initial- and final-state parts nearly cancel can be off by a larger one. A member with unlike atoms of an element gives the sort that its note names. Unless the quantity names an element, that atom can be of another element from one member to the next, as the one that binds comes first. Outside metals each face has its own zero, its vacuum level, so a change of binding energy between faces includes that of their potentials, and spectra wouldn't show it as it stands. Members can differ in their site and coverage, and their own records have the known errors."], "members": [{"member": "bare monoclinic ZrO₂(-111)", "note": "3d5/2 of surface Zr bonded to 6 O, and to F of the species; its sort is unchecked against measurements", "r²SCAN": 0.08, "HSE06": 0.09, "PBEsol": 0.08}, {"member": "hydroxylated monoclinic ZrO₂(-111), with 4.5 bridging OH per nm²", "note": "3d5/2 of surface Zr bonded to 7 O, and to F of the species; its sort is unchecked against measurements", "r²SCAN": 0.38, "HSE06": 0.39, "PBEsol": 0.36}], "agreement": {"margin": 0.1, "all methods": {"on_each_member's_sign": {"agree": 1, "disagree": 0, "too_close_to_tell": 1}, "on_each_pair's_order": {"agree": 1, "disagree": 0}}, "HSE06 against r²SCAN": {"on_each_member's_sign": {"agree": 1, "disagree": 0, "too_close_to_tell": 1}, "on_each_pair's_order": {"agree": 1, "disagree": 0}, "mean_difference": 0.01, "mean_absolute_difference_as_percent_of_the_mean_size": 4.3, "mean_absolute_difference_in_changes_between_members_as_percent_of_their_mean_size": 0.0}, "PBEsol against r²SCAN": {"on_each_member's_sign": {"agree": 1, "disagree": 0, "too_close_to_tell": 1}, "on_each_pair's_order": {"agree": 1, "disagree": 0}, "mean_difference": -0.01, "mean_absolute_difference_as_percent_of_the_mean_size": 4.3, "mean_absolute_difference_in_changes_between_members_as_percent_of_their_mean_size": 6.7}}}]}